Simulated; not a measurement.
{"formula": "LaY5Se6", "space_group": "C2/m", "property": "electric field gradients and quadrupole couplings", "method": {"name": "r²SCAN", "program": "dft", "known_error": "In our tests on 74 crystals, 83 quadrupole couplings of various elements lay typically 10% from the measured ones, and within 25% four times in five, though small ones can be far off."}, "notes": ["The gradients are for atoms at rest. Vzz is the tensor's principal value of largest size. A coupling is the size of eQVzz/h, for the isotope's tabulated quadrupole moment Q (Stone, IAEA, INDC(NDS)-0833, 2021). A site's number counts its element's sites in the structure's order."], "caution": "Some of these results are doubtful; see the notes after them.", "values": {"sites": {"La": {"Vzz_1e21_V_per_m2": -0.76, "asymmetry": 0.04, "Vzz_axis": "towards a neighbouring Se", "isotope": "139La", "quadrupole_coupling_size_MHz": 3.8, "highest_NQR_line_MHz": 0.814}, "Y1": {"Vzz_1e21_V_per_m2": -3.1, "asymmetry": 0.08}, "Y2": {"Vzz_1e21_V_per_m2": 0.28, "asymmetry": 0.66}, "Y3": {"Vzz_1e21_V_per_m2": 1.51, "asymmetry": 0.1}, "Se1": {"Vzz_1e21_V_per_m2": -2.47, "asymmetry": 0.43}, "Se2": {"Vzz_1e21_V_per_m2": -2.68, "asymmetry": 0.24}}}, "structure": {"cell": {"a": 7.129, "b": 12.345, "c": 7.123, "beta": 109.49}, "sites": [["La", "2a", 0, 0, 0], ["Y", "2d", 0, 0.5, 0.5], ["Y", "4g", 0, 0.3334, 0], ["Y", "4h", 0, 0.1609, 0.5], ["Se", "4i", 0.2604, 0, 0.7471], ["Se", "8j", 0.2418, 0.3274, 0.7422]], "relaxed_in": "r²SCAN", "starting_structure": "a calculated one from the Alexandria database"}, "ground_state": {"method": "r²SCAN", "program": "dft", "energy_above_hull_meV_per_atom": 8, "magnetic_order": "none"}, "notes_on_the_results": {"notes": ["At Y1, Y2, Y3, Se1 and Se2, a coarser mesh of k-points may change the gradient by up to a quarter, or by 0.04 × 10²¹ V/m² where it is small."]}, "run_times": {"this_property": ["r²SCAN single point with electric field gradients, 2 runs (12 atoms): 14 s (288 k-points) and 31 s (9×9×9 k-mesh) on 16 vCPUs (AMD EPYC)."]}}